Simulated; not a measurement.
{"formula": "Li3Cu3MnO8", "space_group": "R-3m", "property": "magnetic ground state among collinear orders", "method": {"name": "r²SCAN+U (U = 3 eV on Cu and 1.7 eV on Mn)", "program": "dft", "known_error": "On oxides and halides with a U in our tests, it told rightly whether a magnet has a net moment or is an antiferromagnet in 158 of 184, missed measured ordered moments by 0.3 μB on average, and gave an order to 10 of 11 that really have none. Its competing phases and elements may have used any of our builds. Put on one zero, their energies agreed within 0.13 meV per atom in nine of ten, but about one magnetic run in fifty ended in another state."}, "notes": ["The moments are spins alone, and a site's is that within a sphere whose radius is about 0.4 of its atom's shortest bond.", "A label such as O1 counts that element's sites, in the structure's order.", "In our tests on ten oxides and oxychlorides of divalent Cu, the gap in r²SCAN with a U missed measured ones by 0.4 eV on average, and was from 1.0 too narrow to 0.4 too wide.", "Where Cu is beyond divalent, the gap and the moments can be false: r²SCAN with a U gave both to LaCuO₃, whose films are paramagnetic metals (Wang et al., arXiv:2504.07369, 2025)."], "caution": "Some of these results are doubtful; see the notes after them.", "values": {"magnetic_order": "antiferromagnetic", "kind_of_order_is_decided_in_this_method": true, "net_moment_μB_per_formula_unit": 0.0, "site_moments_μB": {"Cu": [0.98, -0.98], "Mn": [2.64, -2.64], "O1": [0.45, -0.45], "O2": [0.32, -0.32]}, "list_of_orders": [{"order": "the ground state's order (spins opposed in none of the Cu–Cu pairs at 2.88 Å, all of the Cu–Mn pairs at 2.88 Å and all of the Cu–Cu pairs at 5.09 Å)", "energy_meV_per_magnetic_atom": -54}, {"order": "Cu opposed to Mn (spins opposed in none of the Cu–Cu pairs at 2.88 Å, all of the Cu–Mn pairs at 2.88 Å and none of the Cu–Cu pairs at 5.09 Å)", "energy_meV_per_magnetic_atom": -49}, {"order": "spins opposed in none of the Cu–Cu pairs at 2.88 Å, none of the Cu–Mn pairs at 2.88 Å and all of the Cu–Cu pairs at 5.09 Å", "energy_meV_per_magnetic_atom": -5.9}, {"order": "parallel spins", "energy_meV_per_magnetic_atom": 0}]}, "structure": {"cell": {"a": 5.762, "c": 14.357}, "sites": [["Li", "9d", 0.5, 0, 0.5], ["Cu", "9e", 0.5, 0, 0], ["Mn", "3a", 0, 0, 0], ["O", "6c", 0, 0, 0.258], ["O", "18h", 0.1581, 0.8419, 0.0725]], "relaxed_in": "r²SCAN+U (U = 3 eV on Cu and 1.7 eV on Mn)", "starting_structure": "a calculated one from the Alexandria database"}, "ground_state": {"method": "r²SCAN+U", "program": "dft", "energy_above_hull_meV_per_atom": 61}, "notes_on_the_results": {"notes": ["By their coarse meshes of k-points, the list's energies can be several meV off.", "Spins are opposed in all of the Cu–Mn pairs at 2.88 Å.", "This is the lowest state found from 11 collinear starts. The list's distances and energies, per Cu or Mn atom, are from rougher runs with fewer k-points, on the structure relaxed from parallel spins. With the two compared states relaxed and with the full k-points, this state lies 55 meV per Cu or Mn atom below parallel spins. The list leaves out further states, from +1.3 up."]}}